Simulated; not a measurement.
{"formula": "C20H34N6NiO4", "space_group": "P-1", "property": "magnetic ground state among collinear orders", "method": {"name": "r²SCAN+rVV10", "program": "dft", "known_error": "On insulators without a U in our tests, it told rightly whether a magnet has a net moment or is an antiferromagnet in 124 of 135, missed measured ordered moments by 0.4 μB on average, and gave an order to 9 of 22 that really have none. Its competing phases and elements may have used any of our builds. Put on one zero, their energies agreed within 0.13 meV per atom in nine of ten, but about one magnetic run in fifty ended in another state."}, "notes": ["The moments are spins alone, and a site's is that within a sphere whose radius is about 0.4 of its atom's shortest bond.", "A label such as O1 counts that element's sites, in the structure's order.", "Without a U, the gap in r²SCAN+rVV10 of a compound with moments on an open d shell can be several times too narrow."], "caution": "Some of these results are doubtful; see the notes after them.", "values": {"magnetic_order": "ferromagnetic", "kind_of_order_is_decided_in_this_method": false, "net_moment_μB_per_formula_unit": 2.0, "magnetisation_T": 0.045, "site_moments_μB": {"Ni": 1.59, "O1": 0.03}}, "structure": {"cell": {"a": 7.185, "b": 8.227, "c": 9.701, "alpha": 104.33, "beta": 96.11, "gamma": 106.98}, "sites": [["N", "2i", 0.0878, 0.2729, 0.072], ["N", "2i", 0.0768, 0.726, 0.7201], ["N", "2i", 0.202, 0.0369, 0.865], ["H", "2i", -0.021, 0.3009, 0.0138], ["H", "2i", -0.0078, 0.9286, 0.6731], ["H", "2i", 0.128, 0.4932, 0.2534], ["H", "2i", 0.0964, 0.3919, 0.6149], ["H", "2i", 0.1362, 0.2382, 0.7967], ["H", "2i", 0.2245, 0.3267, 0.2856], ["H", "2i", 0.245, 0.6342, 0.8571], ["H", "2i", 0.2431, 0.534, 0.5302], ["H", "2i", 0.2345, 0.9309, 0.6482], ["H", "2i", 0.3128, 0.4788, 0.0288], ["H", "2i", 0.3235, 0.0164, 0.9122], ["H", "2i", 0.3581, 0.4542, 0.6584], ["H", "2i", 0.3813, 0.7706, 0.7645], ["H", "2i", 0.3927, 0.3224, 0.0944], ["H", "2i", 0.3937, 0.2697, 0.8291], ["H", "2i", 0.3881, 0.218, 0.4093], ["H", "2i", 0.4121, 0.6928, 0.3416], ["Ni", "1a", 0, 0, 0], ["C", "2i", 0.0991, 0.3497, 0.2291], ["C", "2i", 0.1254, 0.9063, 0.7178], ["C", "2i", 0.2351, 0.5012, 0.6322], ["C", "2i", 0.2424, 0.6632, 0.7523], ["C", "2i", 0.2558, 0.2252, 0.8684], ["C", "2i", 0.2728, 0.8937, 0.2064], ["C", "2i", 0.2746, 0.3379, 0.0228], ["C", "2i", 0.3874, 0.9491, 0.3596], ["C", "2i", 0.4368, 0.1227, 0.4496], ["C", "2i", 0.4512, 0.8272, 0.412], ["O", "2i", 0.2309, 0.0152, 0.1637], ["O", "2i", 0.229, 0.7344, 0.1336]], "relaxed_in": "r²SCAN+rVV10", "starting_structure": "a measured one from the Crystallography Open Database"}, "ground_state": {"method": "r²SCAN+rVV10", "program": "dft", "energy_above_hull_meV_per_atom": 131}, "notes_on_the_results": {"notes": ["Its volume ends 7% smaller than in the measured structure from which it began. The calculation leaves out thermal and zero-point expansion.", "The magnetic order is undecided, since the lowest states are too close to rank with confidence. One of them has opposed spins and no net moment, and the values are for another. The spins lie 7.2 Å or more apart and hardly couple, so they would be paramagnetic at all but the lowest temperatures.", "This is the lowest state found from nine collinear starts. With the full k-points, and relaxed only where that promised a gain, the best other state, in which the share of Ni–Ni pairs that are opposed is none at 7.19 Å, all at 8.23 Å and none at 9.70 Å, lies within 0.1 meV per Ni of it.", "Other spin states of Ni were relaxed from the one that is given, of a net 2 μB per Ni, with any net moment held. They kept its symmetry, so another distortion could lower them. The state without spin polarisation lies 391 meV per Ni higher."]}}